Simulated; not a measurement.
{"formula": "C14H14N2O5", "space_group": "P-1", "property": "refractive index and optical absorption", "method": {"name": "r²SCAN+rVV10 by independent particles, moved to HSE06's gap, without excitons, local fields, phonons or spin–orbit coupling", "program": "dft", "known_error": "In our tests on three crystals of molecules or rare-gas atoms the refractive index was 6 to 9% too high, partly because their relaxed cells are denser than the measured ones."}, "notes": ["Local fields, which are strong in a molecule or a molecular ion, would lower the index most along its bonds, and can halve the birefringence, though they hardly changed a carbonate's.", "The onsets rest on HSE06's gap, which is too narrow in such crystals, and leave out excitons, which lower a real edge and so take back much of that error, or reverse it. In our two tests, that gap lay 0.3 and 0.4 eV above the measured edge of absorption.", "Coordinates of k are in the reciprocal axes of the conventional cell.", "The remaining notes are on the crystal's structure and ground state.", "In a crystal of molecules, the gap in r²SCAN+rVV10 was typically 35 to 45% narrower than by G₀W₀ in our tests."], "values": {"refractive_index_at_long_wavelengths": 1.78, "electronic_permittivity": 3.17, "refractive_index_at_589_nm": 1.84, "refractive_index_at_589_nm_by_polarisation": {"at 41° from b": 1.5, "at 49° from b": 1.91, "at 47° from a": 2.05}, "birefringence_at_long_wavelengths": 0.476, "birefringence_at_589_nm": 0.555, "abbe_number": 17, "onset_of_direct_absorption_at_1_per_μm_eV": 3.7, "onset_above_band_gap_eV": 0.32, "onset_of_direct_absorption_at_10_per_μm_eV": 3.97, "direct_absorption_at_589_nm_per_μm": 0, "efficiency_of_an_ideal_solar_cell_0.5_μm_thick_by_direct_absorption_percent": 0.8}, "structure": {"cell": {"a": 4.748, "b": 7.853, "c": 17.495, "alpha": 80.12, "beta": 86.32, "gamma": 77.35}, "sites": [["C", "2i", 0.0012, 0.2283, 0.1738], ["C", "2i", 0.0097, 0.102, 0.2422], ["C", "2i", 0.0242, 0.3231, 0.4366], ["C", "2i", 0.0416, 0.7778, 0.4866], ["C", "2i", 0.0993, 0.4325, 0.6659], ["C", "2i", 0.1493, 0.4978, 0.2939], ["C", "2i", 0.1658, 0.5223, 0.5941], ["C", "2i", 0.2186, 0.2044, 0.1176], ["C", "2i", 0.2332, 0.9527, 0.2517], ["C", "2i", 0.2565, 0.5072, 0.8994], ["C", "2i", 0.2691, 0.2641, 0.3923], ["C", "2i", 0.3212, 0.9672, 0.93], ["C", "2i", 0.4437, 0.054, 0.1281], ["C", "2i", 0.4474, 0.9282, 0.1949], ["H", "2i", 0.0436, 0.8838, 0.0453], ["H", "2i", 0.0722, 0.4429, 0.9092], ["H", "2i", 0.1488, 0.0499, 0.6051], ["H", "2i", 0.2069, 0.5636, 0.2371], ["H", "2i", 0.2191, 0.2995, 0.065], ["H", "2i", 0.2381, 0.309, 0.6903], ["H", "2i", 0.237, 0.8589, 0.3052], ["H", "2i", 0.2787, 0.5715, 0.9488], ["H", "2i", 0.3559, 0.772, 0.7104], ["H", "2i", 0.3601, 0.4721, 0.5617], ["H", "2i", 0.3857, 0.1442, 0.5398], ["H", "2i", 0.3777, 0.1871, 0.7984], ["H", "2i", 0.4206, 0.1427, 0.4133], ["H", "2i", 0.4506, 0.4076, 0.8917], ["O", "2i", 0.121, 0.1123, 0.9144], ["O", "2i", 0.1896, 0.8778, 0.7008], ["O", "2i", 0.2275, 0.6325, 0.8295], ["O", "2i", 0.2941, 0.7663, 0.4615], ["O", "2i", 0.3101, 0.8553, 0.989], ["N", "2i", 0.1843, 0.1196, 0.5521], ["N", "2i", 0.3303, 0.3477, 0.3224]], "relaxed_in": "r²SCAN+rVV10", "starting_structure": "a measured one from the Crystallography Open Database"}, "ground_state": {"method": "r²SCAN+rVV10", "program": "dft", "energy_above_hull_meV_per_atom": 197, "magnetic_order": "none"}, "notes_on_the_results": {"notes": ["Every transition is moved up by 0.84 eV, which makes the least direct gap 3.43 eV, as in HSE06. The band gap in HSE06 is 3.38 eV, and without phonons nothing is absorbed between the two.", "The transition across r²SCAN+rVV10's least direct gap, at a point near k = (0.48, 0.06, −0.1), is weak: its Kane energy 2|p|²/m is 0.02 eV, as a mean over polarisations. That is summed over the 2 transitions within about 0.03 eV of the lowest. The first transition at that point whose mean Kane energy is 1 eV or more lies 0.66 eV higher.", "Some polarisation reaches 1 per μm at 3.50 eV, and at 4.12 eV all of them do, a spread of 0.63 eV. The first polarisation lies at 41° from c and the last at 6° from b, 83° apart.", "Up to 10 eV, the mean ε₂, smoothed by 0.1 eV, has 6 peaks, of which the lowest in energy and the most prominent are 3.4 at 4.1 eV, 4.7 at 5.5 eV, 3.1 at 6.2 eV and 1.3 at 7.7 eV.", "The remaining notes are on the crystal's structure and ground state.", "Its volume ends 6% smaller than in the measured structure from which it began. The calculation leaves out thermal and zero-point expansion."]}, "run_times": {"this_property": ["HSE06 single point with band energies (70 atoms, 18 k-points, bands at 7 k-points): 79 s on 32 vCPUs (Intel Xeon).", "r²SCAN+rVV10 single point with independent-particle optics (70 atoms, 30 k-points, 269 bands, k·p interpolation between the k-points): 2.2 min on 16 vCPUs (Intel Xeon).", "r²SCAN+rVV10 single point with independent-particle optics (70 atoms, 30 k-points, 1 k-point for the optics, 95 empty bands): 47 s on 16 vCPUs (Intel Xeon).", "Together these used 90 vCPU-minutes."]}}